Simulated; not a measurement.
{"film": "amorphous InGaZnO₄ of low density (5.53 g/cm³)", "defect": "one F in place of an O", "series": "F atoms in place of O in amorphous InGaZnO₄ of low density (5.53 g/cm³), from site to site", "method": "Plane-wave PAW DFT in our DFT code, at the one k-point (¼, ¼, ¼) and at the film's own fixed lattice. r²SCAN found the structures, with the middle of a smooth cutoff at 330 eV in the searches and then at 540 eV. HSE06, DD-PBE0 and HISS are single points at those structures, at 510 eV. DD-PBE0 has 1/ε∞ = 0.292 of exact exchange, by the film's calculated ε∞, and HISS is a double range-separated hybrid. An even number of electrons was relaxed without spin, and then tested for a lower magnetic state in r²SCAN, but not in the hybrids. \"HSE06, relaxed\" is no single point, but has each structure converged again in HSE06. At each charge DFT relaxed starting structures about the site. Where a first round of those gave a form of the wanted sort, with an even number of electrons, a learned potential proposed more. The lowest form of that sort was taken, which needn't be the lowest in the cell. Where hops were searched, it then settled, step by step, into any lower minimum that it reaches with its charge kept, either over less than 0.2 eV or, if that minimum is no hop away, by a way no higher than its lowest hop. The film wasn't annealed about it. At +1 it's the ion F⁻ at the chosen O's site, or within 2.5 Å of it. At −1, r²SCAN searched for a form that traps two further electrons on metals, of which one lies within 4.2 Å of that site or of the ion. Where there is none, or the level (+1/−1) lies over the conduction edge, it's a shallow donor as far as this search shows, and any such trap is at most metastable. Its starts had the ion at or beside its site, so that form and level are for an ion that has had no time to diffuse away. Parting into a neutral vacancy and a distant ion is often lower, and is estimated apart, where both were calculated. That adds the vacancy's formation energy to that of the added ion that is its cell's lowest in r²SCAN, with no interaction or barrier. Charge 0 wasn't searched, since all three traps of one electron that we tested gave it to the band in a larger cell. A formation energy has the Fermi level at the same method's conduction edge, counts F from ½F₂ and O from ½O₂ at rest, and has Kumagai and Oba's correction for a charge's images. A level (q/q′) is the Fermi level at which those charges' lowest forms tie. Unless they say otherwise, levels are counted from the same method's conduction edge in the perfect cell, with its atoms at rest, so a positive one is in the band. The valence edge is that cell's highest filled level, and a level under it means that the holes would rather be in the band. Two charges' forms may lie at different places, and what is calculated from both then includes the energy of that move. The edges are from a 2×2×2 mesh through Γ. Electrons that spread over more than a quarter of the atoms are the band's, and give no value. Atoms' charges and spins, lengths and harmonic wavenumbers are r²SCAN's, the last with all but the defect's own atoms held. A free energy adds the ideal gases, those atoms' modes and an O₂'s spin states, less the chosen O's three modes for each O of the film that those atoms include or replace, and no other change in the film's vibrations or edges. To see whether the glass itself had relaxed, each of r²SCAN's forms was undone and relaxed, which can miss a gain. A form one hop away wasn't, and may include one. It's the end of a hop that was recorded, and others may end lower. In, Ga and Zn count as bonded to O, F or N within 2.65, 2.35 and 2.5 Å, and to Cl within 0.35 more. Two anions are bonded within 2.1 Å, or 2.3 with Cl. A metal's count of O leaves out an added O₂. Its bond to O is broken or made if it passes that length by 0.15 Å on both sides. Coordinates are in Å from the middle of the defect's anions, or from the O that has most of a lone hole, as are a form's distances to the chosen site and to other forms. The film's change leaves out any atom that is added or taken out, with its bonds.", "film's_making": "The film is modelled by 8 cubic, periodic and stoichiometric cells of 168 atoms, with no surface and no hydrogen of their own. A learned potential cooled each from a melt, at 10 K/ps from 1,900 to 700 K, in a swollen box that it then released, which left it less dense, with wider voids. r²SCAN relaxed the cells to zero pressure, though a cube keeps a shear stress of about 1 GPa, and aged them: it put a vacancy (neutral, and +2) or a proton at each O, or a hydride beside each metal atom, relaxed, undid that and relaxed again, and kept any form that was over 0.04 eV lower with no O–O or metal–metal bond. A wider search can still find lower ones. A sputtered or ALD film isn't made so, and its structure may differ.", "known_errors": "At 30 sites of ten such defects in three compositions, r²SCAN's search was repeated with up to twice the starts and other random shakes. Of their 55 forms, 51 kept their energy within 0.05 eV. The other four differed by 0.3 to 0.5 eV (20 to 35% of r²SCAN's mean gap), two each way, so a search can miss a lower form. The two that fell were among the five traps beside F or Cl, so the level (+1/−1) may well be too high, there by 0.15 eV. In cells four times as large, relaxed again in r²SCAN at the lower cutoff and with no new search, 55 formation energies moved by 0.13 eV, and 39 levels by 0.12 (root mean squares; both about 9% of that gap). Those of charged added O, of two holes and of two trapped electrons moved by up to 0.5. At the same structures, 16 r²SCAN levels differed in VASP by 0.04 eV, and 47 formation energies by 0.08 (root mean squares; 3 and 6% of that gap). From each method's conduction edge, 27 two-electron levels of added O, and of N, F or Cl in an O's place, lay on average 0.60 eV higher in r²SCAN than in the RPA with G₀W₀'s edge, and 0.42 higher in HSE06 (20 and 14% of G₀W₀'s gap). DD-PBE0's and HISS's differed from the RPA's by 2 and 4% of it (root mean squares).", "lab_check": "No energy or level of this defect in an amorphous film was compared with a measurement, so those and their trends with composition are unchecked. In crystals, the enthalpies of making ZnF₂ and GaF₃ from their metals' oxides and F₂, with O₂ given off, were compared with measured ones, at 298 K and with r²SCAN's harmonic modes. HSE06's were 2.5% off (0.05 eV for each F; a root mean square), within our bar of 0.2 eV, r²SCAN's and DD-PBE0's 3%, and HISS's 6%. In crystalline In₂O₃ and ZnO, r²SCAN's search found no form that traps further electrons. That agrees with measured films of In₂O₃ and (Mg,Zn)O, in which F is a shallow donor, though most of their F gives no carrier. HSE06's gap of amorphous InGaZnO₄ is 21% under measured ones, and DD-PBE0's and HISS's are 8 to 9% over.", "cell": {"atoms": "In24 Ga24 Zn24 O96", "side_Å": 13.27, "film's_density_g/cm³": 5.53}, "site": "cell 6, site 164 (InGaZn2), an O that was chosen at random, apart from its cell's others", "that_O_in_the_perfect_film": {"its_metals_(and_how_many_O_each_has)": "Ga at 1.83 Å (4 O), Zn at 1.98 Å (4 O), In at 2.16 Å (5 O), Zn at 2.49 Å (5 O)", "Bader_charge_e": -1.31, "electron's_potential_energy_over_the_mean_at_O_eV": 0.01, "atoms_within_3.5_Å_of_it_xyz": "O 0.00 0.00 0.00; Ga 1.62 -0.84 0.06; Zn -0.22 0.96 -1.71; In -1.22 1.46 1.03; Zn -1.74 -1.66 0.65; O -1.70 2.03 -0.94; O 1.70 -1.70 -1.63; O -0.44 -2.89 -0.09; O -2.11 -0.24 2.03; O 0.46 2.65 1.34; O 2.96 0.38 0.43; O -2.78 -1.12 -0.97; O 2.19 -2.24 1.09; O -0.99 0.02 -3.23; O 1.12 2.03 -2.55"}, "cell's_gap_eV": {"r²SCAN": 1.4, "HSE06": 2.57, "DD-PBE0": 3.68, "HISS": 3.44, "HSE06, relaxed": 2.65}, "calculated_static_permittivity_in_the_correction": 11.0, "charges": [{"charge": "+1", "starting_structures": "25", "it_is": "a fluoride ion", "its_anions": [{"atom": "F", "its_metals_(and_how_many_O_each_has)": "Ga at 1.92 Å (4 O), Zn at 2.10 Å (3 O), In at 2.32 Å (4 O)", "Bader_charge_e": -0.8}], "from_the_chosen_site_Å": 0.27, "film's_change": {"furthest_move": "O by 0.56 Å", "move_over_0.5_Å": "1 O"}, "atoms_within_3.5_Å_xyz": "F 0.00 0.00 0.00; Ga 1.50 -1.20 0.06; Zn -0.43 0.95 -1.82; In -1.49 1.39 1.11; O -0.30 -2.63 -0.01; O 2.71 0.16 0.44; O -1.85 1.84 -0.89; O 0.25 2.43 1.39; Zn -1.97 -1.92 0.78; O 1.59 -1.85 -1.68; O -2.22 -0.37 2.04; In 2.24 2.06 1.11; O -2.90 -1.27 -0.87; O 1.02 1.90 -2.52; O -1.13 -0.19 -3.17", "its_own_atoms'_wavenumbers_cm⁻¹": [418, 245, 227], "formation_energy_eV": {"r²SCAN": -0.73, "HSE06": -0.53, "DD-PBE0": -0.09, "HISS": -0.22, "HSE06, relaxed": -0.5}, "of_which_the_images'_correction_in_r²SCAN_eV": 0.13, "to_add_for_a_free_energy_eV": {"against": "1 bar of F₂ and 0.2 bar of O₂", "100 °C": -0.06, "250 °C": -0.08, "400 °C": -0.11}}, {"charge": "−1", "starting_structures": "36, of which 24 shared their charge with a band, or had no bond to hold it", "it_is": "a fluoride ion, with two electrons trapped near it", "its_anions": [{"atom": "F", "its_metals_(and_how_many_O_each_has)": "Ga at 1.88 Å (3 O), Zn at 2.06 Å (3 O), In at 2.42 Å (3 O)", "Bader_charge_e": -0.81}], "trapped_electrons": {"of_the_highest_filled_level": "In with 3 O has 17% (and gains 0.48 e)"}, "from_the_chosen_site_Å": 0.36, "film's_change": {"furthest_move": "O by 0.78 Å", "move_over_0.5_Å": "1 O", "bonds_broken": "1 In–O", "bonds_made": "1 In–O and 1 Zn–O"}, "atoms_within_3.5_Å_xyz": "F 0.00 0.00 0.00; Ga 1.50 -1.13 0.17; Zn -0.54 1.00 -1.72; In -1.56 1.36 1.24; O -0.50 -2.66 0.13; O 2.69 0.22 0.57; O -1.96 1.87 -0.80; O 1.50 -1.86 -1.54; O 0.16 2.56 1.43; Zn -2.18 -1.91 0.84; In 2.14 2.14 1.19; O 0.91 1.96 -2.45; O -1.24 -0.16 -3.08; O -3.03 -1.19 -0.79; O 2.03 -2.47 1.25", "its_own_atoms'_wavenumbers_cm⁻¹": [436, 221, 197], "trapped_electrons'_Kohn–Sham_level_from_the_conduction_edge_eV": {"r²SCAN": 0.4, "HSE06": 0.19, "DD-PBE0": -0.53, "HISS": 0.12, "HSE06, relaxed": -0.24}, "formation_energy_eV": {"r²SCAN": 0.65, "HSE06": 0.65, "DD-PBE0": 0.39, "HISS": 0.88, "HSE06, relaxed": 0.52}, "of_which_the_images'_correction_in_r²SCAN_eV": 0.05, "to_add_for_a_free_energy_eV": {"against": "1 bar of F₂ and 0.2 bar of O₂", "100 °C": -0.07}}], "between_the_charges'_forms_in_r²SCAN_Å": {"+1 and −1": 0.2}, "levels_from_the_conduction_edge_eV": {"(+1/−1)": {"r²SCAN": 0.69, "HSE06": 0.59, "DD-PBE0": 0.24, "HISS": 0.55, "HSE06, relaxed": 0.51}}, "stablest_of_these_charges_at_the_conduction_edge,_before_any_hop": {"r²SCAN": "+1", "HSE06": "+1", "DD-PBE0": "+1", "HISS": "+1", "HSE06, relaxed": "+1"}, "those_methods_agree_on_it": true, "formation_energy_of_this_site's_bare_vacancy,_before_any_settling_elsewhere,_by_charge_eV": {"+2": {"r²SCAN": 4.57, "HSE06": 4.8, "DD-PBE0": 5.8, "HISS": 5.83, "HSE06, relaxed": 4.85}, "0": {"r²SCAN": 3.97, "HSE06": 3.83, "DD-PBE0": 3.93, "HISS": 4.27, "HSE06, relaxed": 3.83}}, "energy_of_filling_it_from_½F₂,_with_electrons_at_the_conduction_edge_eV": {"from charge 0 to +1": {"r²SCAN": -4.7, "HSE06": -4.36, "DD-PBE0": -4.02, "HISS": -4.49, "HSE06, relaxed": -4.32}, "from charge +2 to +1": {"r²SCAN": -5.3, "HSE06": -5.33, "DD-PBE0": -5.89, "HISS": -6.05, "HSE06, relaxed": -5.35}}, "if_it_parts_into_that_vacancy_and_a_distant_ion": {"added_ions_compared_in_this_cell": 2, "formation_energy_of_the_lowest_at_−1_eV": {"r²SCAN": -3.28, "HSE06": -3.2, "DD-PBE0": -3.72, "HISS": -3.77, "HSE06, relaxed": -3.23}, "its_sum_with_the_neutral_vacancy's_eV": {"r²SCAN": 0.69, "HSE06": 0.63, "DD-PBE0": 0.21, "HISS": 0.5, "HSE06, relaxed": 0.59}, "that_sum_over_the_searched_form_at_−1_eV": {"r²SCAN": 0.04, "HSE06": -0.02, "DD-PBE0": -0.18, "HISS": -0.39, "HSE06, relaxed": 0.07}, "level_(+1/−1)_with_that_sum,_from_the_conduction_edge_eV": {"r²SCAN": 0.71, "HSE06": 0.58, "DD-PBE0": 0.15, "HISS": 0.36, "HSE06, relaxed": 0.54}}, "notes": ["At charge −1, in r²SCAN, HSE06, HISS and relaxed HSE06, the highest filled level lies over the conduction edge or within 0.3 eV of it, so in a larger cell the band may take its electrons.", "In r²SCAN, HSE06, DD-PBE0, HISS and relaxed HSE06 it's a shallow donor here, unless the ion can leave its site behind, and this form at −1 is at most metastable."], "note_on_the_runs": "A run of rough relaxations has up to four, with the time of all and the steps of the longest.", "run_times": ["rough r²SCAN relaxations of a search, in our DFT code, 21 runs (168 atoms): 85 to 1,990 s each on 4 vCPUs (AMD EPYC, Intel Xeon).", "relaxations with a learned potential, and not DFT (168 atoms): 9 s on one shared H100.", "r²SCAN relaxation and single point, in our DFT code, 3 runs (168 atoms): 211 to 646 s each on 8 vCPUs (AMD EPYC, Intel Xeon).", "single points in HSE06, DD-PBE0, HISS, with the search for lower states, in our DFT code, 2 runs (168 atoms): 48 to 56 s each on one H100.", "HSE06 relaxation and single point, in our DFT code, 2 runs (168 atoms): 25 to 28 s each on one H100.", "r²SCAN force constants by finite differences, in our DFT code, 3 runs (168 atoms): 224 to 286 s each on 8 vCPUs (AMD EPYC).", "the molecule F₂ in each method, with its modes, in our DFT code (2 atoms): 455 s on 8 vCPUs (Intel Xeon).", "the molecule O₂ in each method, in our DFT code (2 atoms): 229 s on 8 vCPUs (AMD EPYC).", "rough r²SCAN relaxations of a search, in our DFT code (168 atoms): 55 s on 8 vCPUs (AMD EPYC).", "single points in HSE06, DD-PBE0, HISS, with the search for lower states, in our DFT code (168 atoms): 51 s on one H200.", "HSE06 relaxation and single point, in our DFT code (168 atoms): 20 s on one H200.", "single points in r²SCAN, HSE06, DD-PBE0, HISS, with the search for lower states, in our DFT code (168 atoms): 166 s on one H200.", "single points in HSE06, with the search for lower states, in our DFT code (168 atoms): 36 s on one H200."]}